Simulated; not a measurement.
{"formula": "C18H30N8NiO10", "space_group": "P-1", "property": "electric field gradients and quadrupole couplings", "method": {"name": "r²SCAN+rVV10", "program": "our DFT code", "known_error": "In our tests on 74 crystals, none a known magnet or with a U, 83 quadrupole couplings lay typically 10% from the measured ones, but small ones can be far off, and in four salts with nearly degenerate d orbitals Fe's Mössbauer splittings were mostly 1.6 to 3 times too large."}, "notes": ["The gradients are for atoms at rest. Vzz is the tensor's principal value of largest size. A coupling is the size of eQVzz/h, for the isotope's tabulated quadrupole moment Q (Stone, IAEA, INDC(NDS)-0833, 2021). A site's number counts its element's sites in the structure's order.", "The gradient at Ni is less sure than the known error says. In our repeats of gradients over 0.3 × 10²¹ V/m² that passed our other checks, our DFT code's and VASP's sizes differed by over a quarter at 17 of 48 sites of Ni and 12 of 44 of Ir, against 4% of all others.", "The gradients are those of the magnetic state, whose order, uneven filling of the orbitals or slight distortion can give a site a gradient or an asymmetry that the structure's symmetry forbids. Where it makes a site's atoms differ, the largest is given. An NQR line leaves out the hyperfine field of that order, which would split it.", "Our tests had no ²H, and no ¹⁴N in a molecule. Where water or a CH₃, NH₃ or NH₄ group turns, a measured coupling is an average, and can be far smaller.", "The remaining notes are on the crystal's structure and ground state.", "Without a U, the gap in r²SCAN+rVV10 of a compound with moments on an open d shell can be several times too narrow.", "r²SCAN+rVV10 can choose the wrong magnetic order, or give one to a crystal that really has none."], "caution": "Some of these results are doubtful; see the notes after them.", "values": {"sites": {"Ni": {"Vzz_1e21_V_per_m2": -4.18, "asymmetry": 0.1, "isotope": "61Ni", "quadrupole_coupling_size_MHz": 16.4, "highest_NQR_line_MHz": 8.2}, "C1": {"Vzz_1e21_V_per_m2": 3.65, "asymmetry": 0.07}, "C2": {"Vzz_1e21_V_per_m2": 2.72, "asymmetry": 0.29}, "C3": {"Vzz_1e21_V_per_m2": 3.06, "asymmetry": 0.79}, "C4": {"Vzz_1e21_V_per_m2": 2.72, "asymmetry": 0.89}, "C5": {"Vzz_1e21_V_per_m2": 0.7, "asymmetry": 0.81}, "C6": {"Vzz_1e21_V_per_m2": 2.83, "asymmetry": 0.16}, "C7": {"Vzz_1e21_V_per_m2": 2.55, "asymmetry": 0.41}, "C8": {"Vzz_1e21_V_per_m2": 1.91, "asymmetry": 0.45}, "C9": {"Vzz_1e21_V_per_m2": 4.19, "asymmetry": 0.39}, "O1": {"Vzz_1e21_V_per_m2": 12.0, "asymmetry": 0.97, "isotope": "17O", "quadrupole_coupling_size_MHz": 7.43, "highest_NQR_line_MHz": 1.97}, "O2": {"Vzz_1e21_V_per_m2": -12.2, "asymmetry": 0.68, "isotope": "17O", "quadrupole_coupling_size_MHz": 7.55, "highest_NQR_line_MHz": 2.11}, "O3": {"Vzz_1e21_V_per_m2": -13.2, "asymmetry": 0.65, "isotope": "17O", "quadrupole_coupling_size_MHz": 8.2, "highest_NQR_line_MHz": 2.3}, "O4": {"Vzz_1e21_V_per_m2": -11.7, "asymmetry": 0.71, "isotope": "17O", "quadrupole_coupling_size_MHz": 7.26, "highest_NQR_line_MHz": 2.01}, "O5": {"Vzz_1e21_V_per_m2": -12.3, "asymmetry": 0.53, "isotope": "17O", "quadrupole_coupling_size_MHz": 7.6, "highest_NQR_line_MHz": 2.17}, "N1": {"Vzz_1e21_V_per_m2": -7.07, "asymmetry": 0.21, "Vzz_axis": "at 59° to its shortest bond (to C)", "isotope": "14N", "quadrupole_coupling_size_MHz": 3.5, "highest_NQR_line_MHz": 2.81}, "N2": {"Vzz_1e21_V_per_m2": -7.01, "asymmetry": 0.39, "Vzz_axis": "at 89° to the line to its nearest atom, an H", "isotope": "14N", "quadrupole_coupling_size_MHz": 3.46, "highest_NQR_line_MHz": 2.94}, "N3": {"Vzz_1e21_V_per_m2": -9.28, "asymmetry": 0.59, "Vzz_axis": "at 84° to the line to its nearest atom, an H", "isotope": "14N", "quadrupole_coupling_size_MHz": 4.59, "highest_NQR_line_MHz": 4.11}, "N4": {"Vzz_1e21_V_per_m2": -11.1, "asymmetry": 0.21, "Vzz_axis": "at 43° to its shortest bond (to C)", "isotope": "14N", "quadrupole_coupling_size_MHz": 5.49, "highest_NQR_line_MHz": 4.41}, "H1": {"Vzz_1e21_V_per_m2": 2.83, "asymmetry": 0.06, "isotope": "2H", "quadrupole_coupling_size_MHz": 0.196, "highest_NQR_line_MHz": 0.149}, "H2": {"Vzz_1e21_V_per_m2": 3.3, "asymmetry": 0.12, "isotope": "2H", "quadrupole_coupling_size_MHz": 0.228, "highest_NQR_line_MHz": 0.178}, "H3": {"Vzz_1e21_V_per_m2": 2.97, "asymmetry": 0.21, "isotope": "2H", "quadrupole_coupling_size_MHz": 0.205, "highest_NQR_line_MHz": 0.165}, "H4": {"Vzz_1e21_V_per_m2": 2.75, "asymmetry": 0.03, "isotope": "2H", "quadrupole_coupling_size_MHz": 0.19, "highest_NQR_line_MHz": 0.144}, "H5": {"Vzz_1e21_V_per_m2": 2.82, "asymmetry": 0.03, "isotope": "2H", "quadrupole_coupling_size_MHz": 0.195, "highest_NQR_line_MHz": 0.147}, "H6": {"Vzz_1e21_V_per_m2": 2.75, "asymmetry": 0.04, "isotope": "2H", "quadrupole_coupling_size_MHz": 0.19, "highest_NQR_line_MHz": 0.144}, "H7": {"Vzz_1e21_V_per_m2": 2.76, "asymmetry": 0.07, "isotope": "2H", "quadrupole_coupling_size_MHz": 0.191, "highest_NQR_line_MHz": 0.146}, "H8": {"Vzz_1e21_V_per_m2": 2.64, "asymmetry": 0.14, "isotope": "2H", "quadrupole_coupling_size_MHz": 0.182, "highest_NQR_line_MHz": 0.143}, "H9": {"Vzz_1e21_V_per_m2": 2.65, "asymmetry": 0.09, "isotope": "2H", "quadrupole_coupling_size_MHz": 0.183, "highest_NQR_line_MHz": 0.142}, "H10": {"Vzz_1e21_V_per_m2": 3.47, "asymmetry": 0.12, "isotope": "2H", "quadrupole_coupling_size_MHz": 0.24, "highest_NQR_line_MHz": 0.187}, "H11": {"Vzz_1e21_V_per_m2": 2.79, "asymmetry": 0.09, "isotope": "2H", "quadrupole_coupling_size_MHz": 0.193, "highest_NQR_line_MHz": 0.149}, "H12": {"Vzz_1e21_V_per_m2": 2.91, "asymmetry": 0.07, "isotope": "2H", "quadrupole_coupling_size_MHz": 0.201, "highest_NQR_line_MHz": 0.154}, "H13": {"Vzz_1e21_V_per_m2": 3.38, "asymmetry": 0.15, "isotope": "2H", "quadrupole_coupling_size_MHz": 0.234, "highest_NQR_line_MHz": 0.184}, "H14": {"Vzz_1e21_V_per_m2": 2.73, "asymmetry": 0.16, "isotope": "2H", "quadrupole_coupling_size_MHz": 0.189, "highest_NQR_line_MHz": 0.149}, "H15": {"Vzz_1e21_V_per_m2": 2.85, "asymmetry": 0.25, "isotope": "2H", "quadrupole_coupling_size_MHz": 0.197, "highest_NQR_line_MHz": 0.16}}}, "structure": {"cell": {"a": 7.709, "b": 8.694, "c": 9.933, "alpha": 66.26, "beta": 70.63, "gamma": 82.04}, "sites": [["Ni", "1a", 0, 0, 0], ["C", "2i", 0.0676, 0.395, 0.1677], ["C", "2i", 0.1032, 0.5309, 0.7888], ["C", "2i", 0.1096, 0.3568, 0.8309], ["C", "2i", 0.2019, 0.6681, 0.0444], ["C", "2i", 0.2057, 0.9694, 0.3929], ["C", "2i", 0.2219, 0.4959, 0.0854], ["C", "2i", 0.2549, 0.3962, 0.4485], ["C", "2i", 0.2684, 0.6323, 0.7087], ["C", "2i", 0.4057, 0.9678, 0.3034], ["O", "2i", 0.1222, 0.2963, 0.524], ["O", "2i", 0.1303, 0.0123, 0.777], ["O", "2i", 0.2493, 0.0353, 0.02], ["O", "2i", 0.4514, 0.8802, 0.2204], ["O", "2i", 0.4823, 0.9472, 0.6872], ["N", "2i", 0.0379, 0.7408, 0.0851], ["N", "2i", 0.2369, 0.5619, 0.4042], ["N", "2i", 0.4283, 0.3308, 0.4093], ["N", "2i", 0.4261, 0.5653, 0.6676], ["H", "2i", 0.0774, 0.2609, 0.1947], ["H", "2i", 0.121, 0.1179, 0.6912], ["H", "2i", 0.108, 0.6113, 0.4321], ["H", "2i", 0.1225, 0.0073, 0.3145], ["H", "2i", 0.1617, 0.8422, 0.4735], ["H", "2i", 0.1781, 0.0527, 0.4552], ["H", "2i", 0.2398, 0.2955, 0.798], ["H", "2i", 0.2651, -0.0137, 0.7514], ["H", "2i", 0.2523, 0.7663, 0.6862], ["H", "2i", 0.2993, 0.957, 0.1016], ["H", "2i", 0.3178, 0.7524, 0.975], ["H", "2i", 0.3558, 0.4418, 0.0487], ["H", "2i", 0.3464, 0.6391, 0.3392], ["H", "2i", 0.3571, 0.0679, 0.9247], ["H", "2i", 0.441, 0.2096, 0.4136]], "relaxed_in": "r²SCAN+rVV10", "starting_structure": "a measured one from the Crystallography Open Database"}, "ground_state": {"method": "r²SCAN+rVV10", "program": "our DFT code", "energy_above_hull_meV_per_atom": 154, "magnetic_order": "ferromagnetic", "kind_of_order_is_decided_in_this_method": false}, "notes_on_the_results": {"notes": ["By Löwdin's projections, N1's p orbital along the axis of Vzz holds 1.56 electrons, and the two across it 1.19 each on average; N3's p orbital along the axis of Vzz holds 1.61 electrons, and the two across it 1.17 each on average; N4's p orbital along the axis of Vzz holds 1.58 electrons, and the two across it 1.08 each on average. These counts move charge from anions to cations, so they compare only between sites with like neighbours, and to about 0.03 electron. In our tests such counts followed large changes of a gradient, but not always those of about 10%.", "Where the asymmetry is near 1, Vzz's sign and axis say little.", "The remaining notes are on the crystal's structure and ground state.", "Its volume ends 6% smaller than in the measured structure from which it began. The calculation leaves out thermal and zero-point expansion.", "The magnetic order is undecided, since the lowest states are too close to rank with confidence. The spins lie 7.7 Å or more apart and hardly couple, so they would be paramagnetic at all but the lowest temperatures."]}, "run_times": {"this_property": ["Our DFT code, r²SCAN+rVV10 single point with electric field gradients (67 atoms, 72 k-points, spin-polarised): 4.0 min on 16 vCPUs (Intel Xeon).", "Our DFT code, r²SCAN+rVV10 single point (67 atoms, 72 k-points, spin-polarised): 3.7 min on 16 vCPUs (Intel Xeon).", "Together these used 2.1 vCPU-hours."]}}